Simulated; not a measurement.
{"formula": "Mn2FeAl", "space_group": "P4mm", "property": "Bader charges", "method": {"name": "r²SCAN, with Bader's analysis of the density", "program": "our DFT code", "known_error": "In our tests on over 100 crystals, our DFT code's and VASP's mean charges of an element differed by 0.01 e in the median, and by about 0.3 e at most, in perchlorates, where our DFT code's match a calculation with all the electrons."}, "notes": ["Sites are numbered by element in the order of the structure's list, and are given only where an element's atoms differ by 0.05 e or more.", "A Bader charge is not an oxidation state: in a salt it's usually smaller, and in an alloy it also counts how the atoms share the space.", "Our own script averages the atoms' charges, and gives any maximum of the density on a bond between two like atoms of a non-metal or metalloid to those atoms.", "Electrons between the atoms, as in an electride, count as an atom's unless the density has a maximum there.", "The remaining notes are on the crystal's structure and ground state.", "r²SCAN puts the magnetic metals Cr, Fe and Co too low in energy beside many of their compounds, so one that has been made can seem unstable, most of all where that element is among its competing phases.", "r²SCAN can give a metal moments that are too large, or that the real one lacks, and can choose the wrong order.", "r²SCAN's large moments on Mn made several metals' volumes over 5% too large in our tests."], "values": {"mean_charges_e": {"Mn": -0.07, "Fe": -0.55, "Al": 0.68}, "charges_of_unlike_sites_e": {"Mn1": -0.31, "Mn2": 0.18}, "mean_basin_volumes_Å3": {"Mn": 13.9, "Fe": 15.2, "Al": 10.8}}, "structure": {"cell": {"a": 2.711, "c": 7.301}, "sites": [["Mn", "1a", 0, 0, 0], ["Mn", "1b", 0.5, 0.5, 0.2546], ["Fe", "1a", 0, 0, 0.5091], ["Al", "1b", 0.5, 0.5, 0.7524]], "relaxed_in": "r²SCAN", "starting_structure": "a calculated one from the Alexandria database"}, "ground_state": {"method": "r²SCAN", "program": "our DFT code", "energy_above_hull_meV_per_atom": 76, "magnetic_order": "ferrimagnetic"}, "notes_on_the_results": {"notes": ["The remaining notes are on the crystal's structure and ground state.", "Another structure of this formula, one built by analogy with a form of Co₂FeAl, in space group Fm-3m, lies 18 meV per atom below the crystal."]}, "run_times": {"this_property": ["Our DFT code, r²SCAN single point with Bader charges (4 atoms, 3,888 k-points, spin-polarised): 77 s on 4 vCPUs (AMD EPYC)."]}}